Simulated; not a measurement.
{"material": "Cu(111) on NbN(001) (rock salt structure)", "family": "metal films on conducting carbides and nitrides", "design": {"metal": "Cu(111)", "substrate": "NbN(001)"}, "interface": "Cu(111) on NbN(001) (rock salt structure)", "metal_structure": "fcc", "model": "A clean film on a clean face, at 0 K. It is strained to a common cell with at least six of its atoms to a layer, and never to a smaller one or a multiple of that, even where the two lattices match, so it usually meets the face at many different sites. The work of adhesion is the work to part them, or twice the metal's surface energy if that is less. The contact angle follows from it by the Young–Dupré equation.", "method": "r²SCAN+rVV10 with PAW at 450 eV, in the DFT code. The learned potential PET-MAD searched for the face's reconstruction and the film's placing, and DFT relaxed the lowest that it found, with the ceramic's lower half held and the film's outer layers rigid. There is no dipole correction. Each material's crystal and surface energy, and an insulator's band edges, were calculated once beforehand, and aren't among this design's timed runs.", "check_against_measurements": {"summary": "The work of adhesion was compared with published wetting, mostly read at second hand (Samsonov 1980, Xiao 1996, Nicholas 1998, Frage 2002, and others). Nearly all is of liquid drops, whose works were divided by 0.78, the median ratio of the liquids' measured tensions to the calculated surface energies. Only six pairs on these crystals were scored, too few for a verdict. Changes between Ag, Cu, Co and Ni on TiN were 0.89 J/m² off, against 1.68 for predicting none. The one change of substrate was 2.7 J/m² off, against a single doubtful angle for Co on ZrN, so the least change is supported only for a change of metal. On TiN and TiC, Ag, Cu, Co and Sn came out 0.5 to 1.2 J/m² too high. Pairs that reacted in the laboratory or were disputed were left out, though some are allowed here, such as Co on TiC. The angle was not scored, and the height is unchecked. Those six are all on the rock salt structure. Two that were found later, Cu on Mo₂C and Ag on Ti₂SnC, were missed by 0.1 and 0.2 J/m². The second was calculated to wet fully, so its value is just twice silver's surface energy. The other structures are unchecked, as are films of Sb, Bi and compounds.", "properties": {"work of adhesion": {"bar": "missed, with an error in a change of 1.30 J/m² where at most 0.45 was allowed, on 4 independent changes where 8 were needed", "least_change_taken_as_resolved": "1.5 J/m²"}}}, "work_of_adhesion_J_per_m2": 2.08, "work_to_part_J_per_m2": 2.08, "work_to_part_before_sides_relax_J_per_m2": 2.56, "work_to_part_by_PET_MAD_J_per_m2": 1.41, "given_back_as_sides_relax_J_per_m2": {"film": 0.15, "ceramic": 0.33}, "contact_angle_degrees": 83, "metal_surface_energy_J_per_m2": 1.85, "ceramic_surface_energy_mean_of_both_faces_J_per_m2": 1.52, "first_layer_above_highest_ceramic_atom_angstrom": 2.4, "first_layer_to_nearest_ceramic_atom": {"Cu–N": {"least_angstrom": 2.18, "mean_angstrom": 2.72, "film_atoms": 14, "film_atoms_near_the_least": 6, "near_means_within_angstrom": 0.35}, "Cu–Nb": {"least_angstrom": 2.67, "mean_angstrom": 2.83, "film_atoms": 14, "film_atoms_near_the_least": 12, "near_means_within_angstrom": 0.35}}, "in_the_top_angstrom_of_a_cell_of_the_bare_face": "1 N and 1 Nb", "area_angstrom2": 77.5, "film_principal_strains": [0.0096, -0.0007], "angle_as_laid_between_film_shortest_in_plane_bond_and_face_shortest_repeat_degrees": 15.3, "k_mesh": [6, 2, 1], "structure_relaxed_by_PET_MAD": {"cell_angstrom": [[3.113, 3.113, 0.0], [-12.454, 12.454, 0.0], [0.0, 0.0, 26.464]], "elements": ["N", "N", "N", "N", "N", "N", "N", "N", "Nb", "Nb", "Nb", "Nb", "Nb", "Nb", "Nb", "Nb", "N", "N", "N", "N", "N", "N", "N", "N", "Nb", "Nb", "Nb", "Nb", "Nb", "Nb", "Nb", "Nb", "N", "N", "N", "N", "N", "N", "N", "N", "Nb", "Nb", "Nb", "Nb", "Nb", "Nb", "Nb", "Nb", "N", "N", "N", "N", "N", "N", "N", "N", "Nb", "Nb", "Nb", "Nb", "Nb", "Nb", "Nb", "Nb", "Cu", "Cu", "Cu", "Cu", "Cu", "Cu", "Cu", "Cu", "Cu", "Cu", "Cu", "Cu", "Cu", "Cu", "Cu", "Cu", "Cu", "Cu", "Cu", "Cu", "Cu", "Cu", "Cu", "Cu", "Cu", "Cu", "Cu", "Cu", "Cu", "Cu", "Cu", "Cu", "Cu", "Cu", "Cu", "Cu", "Cu", "Cu", "Cu", "Cu", "Cu", "Cu", "Cu", "Cu", "Cu", "Cu", "Cu", "Cu", "Cu", "Cu", "Cu", "Cu", "Cu", "Cu", "Cu", "Cu"], "positions_angstrom": [[-7.8, 10.904, 5.5], [-7.8, 14.018, 5.5], [-4.687, 7.791, 5.5], [-4.687, 10.904, 5.5], [-1.573, 4.677, 5.5], [-1.573, 7.791, 5.5], [1.54, 1.564, 5.5], [1.54, 4.677, 5.5], [-6.245, 12.46, 5.794], [-9.358, 12.46, 5.794], [-3.132, 9.346, 5.794], [-6.245, 9.346, 5.794], [-0.018, 6.233, 5.794], [-3.132, 6.233, 5.794], [3.095, 3.12, 5.794], [-0.018, 3.12, 5.794], [-9.34, 9.34, 7.846], [-9.34, 12.454, 7.846], [-6.227, 6.227, 7.846], [-6.227, 9.34, 7.846], [-3.113, 3.114, 7.846], [-3.113, 6.227, 7.846], [0.0, 0.0, 7.846], [-0.0, 3.114, 7.846], [-7.784, 10.897, 7.847], [-10.897, 10.897, 7.847], [-4.67, 7.784, 7.847], [-7.784, 7.784, 7.847], [-1.557, 4.67, 7.847], [-4.67, 4.67, 7.847], [1.557, 1.557, 7.847], [-1.557, 1.557, 7.847], [-7.639, 10.855, 10.064], [-11.072, 10.924, 10.053], [-4.491, 7.773, 10.05], [-7.886, 7.889, 10.046], [-1.474, 4.575, 10.044], [-4.69, 4.862, 10.052], [1.569, 1.398, 10.053], [-1.606, 1.713, 10.061], [-9.388, 9.493, 10.141], [-9.321, 12.298, 10.151], [-6.248, 6.407, 10.148], [-6.137, 9.247, 10.171], [-3.226, 3.207, 10.166], [-2.944, 6.223, 10.145], [-0.17, 0.033, 10.15], [0.138, 3.084, 10.149], [-9.339, 9.286, 12.286], [-9.351, 12.532, 12.33], [-6.233, 6.175, 12.306], [-6.26, 9.372, 12.354], [-3.078, 3.094, 12.353], [-3.163, 6.218, 12.299], [-12.391, 12.453, 12.324], [-0.056, 3.122, 12.302], [-7.887, 10.921, 12.269], [-10.816, 10.887, 12.227], [-4.757, 7.798, 12.248], [-7.739, 7.751, 12.228], [-1.575, 4.723, 12.224], [-4.663, 4.582, 12.25], [-10.92, 14.1, 12.231], [-1.555, 1.479, 12.264], [-2.927, 12.381, 14.504], [-3.55, 9.9, 14.719], [-4.671, 14.158, 14.968], [-5.357, 11.713, 14.829], [-6.431, 15.89, 14.515], [-7.113, 13.489, 14.874], [-8.226, 17.717, 14.897], [-8.945, 15.291, 14.569], [-10.006, 19.471, 14.798], [-10.682, 17.051, 14.962], [-11.822, 21.289, 14.747], [-12.464, 18.805, 14.504], [-13.581, 23.059, 14.916], [-14.234, 20.6, 14.927], [-5.025, 10.236, 16.781], [-2.59, 10.945, 16.83], [-6.758, 12.074, 16.917], [-4.317, 12.699, 16.871], [-8.611, 13.818, 16.771], [-6.127, 14.523, 16.888], [-10.313, 15.604, 16.896], [-7.903, 16.227, 16.788], [-12.146, 17.406, 16.86], [-9.655, 18.083, 16.915], [-13.892, 19.14, 16.842], [-11.485, 19.81, 16.775], [-15.672, 20.972, 16.901], [-13.207, 21.625, 16.905], [-3.977, 11.306, 18.908], [-4.644, 8.859, 18.908], [-5.756, 13.085, 18.908], [-6.423, 10.638, 18.908], [-7.535, 14.864, 18.908], [-8.202, 12.417, 18.908], [-9.314, 16.643, 18.908], [-9.981, 14.197, 18.908], [-11.093, 18.422, 18.908], [-11.761, 15.976, 18.908], [-12.872, 20.201, 18.908], [-13.54, 17.755, 18.908], [-14.652, 21.98, 18.908], [-15.319, 19.534, 18.908], [-2.939, 12.343, 20.964], [-3.606, 9.897, 20.964], [-4.718, 14.122, 20.964], [-5.385, 11.676, 20.964], [-6.497, 15.902, 20.964], [-7.164, 13.455, 20.964], [-8.276, 17.681, 20.964], [-8.944, 15.234, 20.964], [-10.056, 19.46, 20.964], [-10.723, 17.014, 20.964], [-11.835, 21.239, 20.964], [-12.502, 18.793, 20.964], [-13.614, 23.018, 20.964], [-14.281, 20.572, 20.964]]}, "structure_relaxed_by_DFT": {"cell_angstrom": [[3.113, 3.113, 0.0], [-12.454, 12.454, 0.0], [0.0, 0.0, 26.464]], "elements": ["N", "N", "N", "N", "N", "N", "N", "N", "Nb", "Nb", "Nb", "Nb", "Nb", "Nb", "Nb", "Nb", "N", "N", "N", "N", "N", "N", "N", "N", "Nb", "Nb", "Nb", "Nb", "Nb", "Nb", "Nb", "Nb", "N", "N", "N", "N", "N", "N", "N", "N", "Nb", "Nb", "Nb", "Nb", "Nb", "Nb", "Nb", "Nb", "N", "N", "N", "N", "N", "N", "N", "N", "Nb", "Nb", "Nb", "Nb", "Nb", "Nb", "Nb", "Nb", "Cu", "Cu", "Cu", "Cu", "Cu", "Cu", "Cu", "Cu", "Cu", "Cu", "Cu", "Cu", "Cu", "Cu", "Cu", "Cu", "Cu", "Cu", "Cu", "Cu", "Cu", "Cu", "Cu", "Cu", "Cu", "Cu", "Cu", "Cu", "Cu", "Cu", "Cu", "Cu", "Cu", "Cu", "Cu", "Cu", "Cu", "Cu", "Cu", "Cu", "Cu", "Cu", "Cu", "Cu", "Cu", "Cu", "Cu", "Cu", "Cu", "Cu", "Cu", "Cu", "Cu", "Cu", "Cu", "Cu"], "positions_angstrom": [[-7.8, 10.904, 5.5], [-7.8, 14.018, 5.5], [-4.687, 7.791, 5.5], [-4.687, 10.904, 5.5], [-1.573, 4.677, 5.5], [-1.573, 7.791, 5.5], [1.54, 1.564, 5.5], [1.54, 4.677, 5.5], [-6.245, 12.46, 5.794], [-9.358, 12.46, 5.794], [-3.132, 9.346, 5.794], [-6.245, 9.346, 5.794], [-0.018, 6.233, 5.794], [-3.132, 6.233, 5.794], [3.095, 3.12, 5.794], [-0.018, 3.12, 5.794], [-9.34, 9.34, 7.846], [-9.34, 12.454, 7.846], [-6.227, 6.227, 7.846], [-6.227, 9.34, 7.846], [-3.113, 3.114, 7.846], [-3.113, 6.227, 7.846], [0.0, 0.0, 7.846], [0.0, 3.114, 7.846], [-7.784, 10.897, 7.847], [-10.897, 10.897, 7.847], [-4.67, 7.784, 7.847], [-7.784, 7.784, 7.847], [-1.557, 4.67, 7.847], [-4.67, 4.67, 7.847], [1.557, 1.557, 7.847], [-1.557, 1.557, 7.847], [-7.631, 10.864, 10.043], [-11.075, 10.882, 10.043], [-4.471, 7.832, 10.041], [-7.932, 7.799, 10.022], [-1.542, 4.53, 10.024], [-4.624, 4.872, 10.039], [1.541, 1.383, 10.044], [-1.586, 1.715, 10.042], [-9.357, 9.484, 10.111], [-9.346, 12.266, 10.134], [-6.191, 6.426, 10.139], [-6.211, 9.182, 10.105], [-3.272, 3.137, 10.105], [-2.92, 6.268, 10.138], [-0.187, -0.001, 10.135], [0.143, 3.104, 10.108], [-9.323, 9.272, 12.26], [-9.398, 12.494, 12.308], [-6.253, 6.218, 12.314], [-6.204, 9.349, 12.264], [-3.103, 3.134, 12.266], [-3.118, 6.193, 12.308], [-12.416, 12.399, 12.309], [-0.069, 3.124, 12.264], [-7.882, 10.916, 12.23], [-10.835, 10.834, 12.209], [-4.663, 7.714, 12.225], [-7.722, 7.78, 12.185], [-1.552, 4.721, 12.185], [-4.738, 4.674, 12.226], [-10.962, 14.075, 12.212], [-1.55, 1.462, 12.226], [-2.907, 12.407, 14.446], [-3.538, 9.935, 14.67], [-4.668, 14.173, 14.896], [-5.344, 11.735, 14.755], [-6.439, 15.916, 14.505], [-7.118, 13.505, 14.834], [-8.234, 17.737, 14.847], [-8.941, 15.305, 14.523], [-10.001, 19.508, 14.739], [-10.68, 17.074, 14.895], [-11.801, 21.312, 14.692], [-12.45, 18.838, 14.439], [-13.566, 23.081, 14.878], [-14.225, 20.626, 14.886], [-5.012, 10.265, 16.716], [-2.576, 10.975, 16.773], [-6.743, 12.095, 16.846], [-4.308, 12.726, 16.801], [-8.598, 13.848, 16.727], [-6.108, 14.546, 16.823], [-10.304, 15.634, 16.827], [-7.888, 16.254, 16.732], [-12.129, 17.429, 16.798], [-9.645, 18.109, 16.847], [-13.875, 19.165, 16.78], [-11.471, 19.837, 16.716], [-15.654, 21.002, 16.842], [-13.19, 21.654, 16.844], [-3.95, 11.338, 18.835], [-4.618, 8.892, 18.835], [-5.729, 13.117, 18.835], [-6.397, 10.671, 18.835], [-7.509, 14.896, 18.835], [-8.176, 12.45, 18.835], [-9.288, 16.675, 18.835], [-9.955, 14.229, 18.835], [-11.067, 18.455, 18.835], [-11.734, 16.008, 18.835], [-12.846, 20.234, 18.835], [-13.513, 17.787, 18.835], [-14.625, 22.013, 18.835], [-15.292, 19.566, 18.835], [-2.912, 12.376, 20.891], [-3.58, 9.93, 20.891], [-4.692, 14.155, 20.891], [-5.359, 11.709, 20.891], [-6.471, 15.934, 20.891], [-7.138, 13.488, 20.891], [-8.25, 17.713, 20.891], [-8.917, 15.267, 20.891], [-10.029, 19.492, 20.891], [-10.696, 17.046, 20.891], [-11.808, 21.272, 20.891], [-12.475, 18.825, 20.891], [-13.587, 23.051, 20.891], [-14.254, 20.604, 20.891]]}, "run_times": ["search of a film's placings with PET-MAD (120 atoms): 84 s on 16 vCPUs (Intel Xeon).", "r²SCAN+rVV10 relaxation of a slab, 5 runs (56 to 120 atoms): 118 to 2,053 s each on 16 vCPUs (AMD EPYC, Intel Xeon)."]}